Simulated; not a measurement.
{"formula": "Ag2ICl4", "space_group": "C2/m", "property": "orbital make-up of the electronic states", "method": {"name": "r²SCAN+rVV10, with Löwdin's projections of the states", "program": "our DFT code", "known_error": "In our tests on 61 crystals, our DFT code and VASP agreed within 0.05 eV on a centre and 1 point on a share nine times in ten, but another choice of orbitals often changes a share by 10 to 60% of itself, and typically moves a centre by 0.1 eV, or by 0.3 for an early metal's d and 0.7 for a metal's p."}, "notes": ["Our DFT code projects the states on free atoms' orbitals, made orthogonal by Löwdin's method, and our own script averages over energy, so counts and shares are approximate.", "A shell's centre is the mean energy of the middle 80% of its filled states, over all its element's atoms, and its marks are the means around their 10% and 90% points. Its count includes its share of the bonds, so a formally empty shell has one too.", "Energies are from the Fermi level, and states are counted down to −12 eV, or −17 for I 5p and Cl 3p. A shell may have gaps between its marks, so its centre is a mean and needn't be a level. Weight in a distant band can pull a mark far out, and the centre too.", "Densities of states are of both spins, and are converged to about 5%, except beside narrow peaks and in dips. Those at the Fermi level are averaged over about 0.1 eV, so beside a steep edge they take in its tail.", "The rest of the states lies in shells that aren't named, such as most elements' outer s, or in no orbital, as between the atoms. Most metals' empty p shells aren't projected on, so their neighbours' counts and shares take in part of that weight.", "These states are calculated without spin–orbit coupling, which would split I 5p."], "caution": "The crystal's structure or ground state is in some doubt; see the notes after the results.", "values": {"filled_shells": {"Ag 4d": {"electrons_per_atom": 9.7, "centre_eV": -2.44, "lower_mark_eV": -4.1, "upper_mark_eV": -0.7}, "I 5p": {"electrons_per_atom": 4.6, "centre_eV": -2.29, "lower_mark_eV": -5.8, "upper_mark_eV": -0.4}, "Cl 3p": {"electrons_per_atom": 5.5, "centre_eV": -2.78, "lower_mark_eV": -4.8, "upper_mark_eV": -0.6}}, "states_at_the_fermi_level_per_eV_per_atom": 0.71, "mean_states_per_eV_per_atom_in_ranges_from_the_fermi_level": {"−1.5 to 0 eV": 1.12, "−0.3 to 0 eV": 1.2, "0 to 0.3 eV": 0.37, "0 to 1.5 eV": 0.097}, "shares_at_the_fermi_level_percent": {"Cl 3p": 49, "Ag 4d": 35, "I 5p": 15, "the rest": 1}, "states_at_the_fermi_level_per_eV_per_atom_of_its_element": {"Ag 4d": 0.86, "I 5p": 0.74, "Cl 3p": 0.61}}, "structure": {"cell": {"a": 18.167, "b": 3.878, "c": 12.524, "beta": 119.25}, "sites": [["Ag", "4i", 0.1048, 0, 0.2775], ["Ag", "4i", 0.3844, 0, 1.0458], ["I", "4i", 0.3031, 0, 0.3327], ["Cl", "4i", 0.066, 0, 0.8078], ["Cl", "4i", 0.2396, 0, 0.1055], ["Cl", "4i", 0.4113, 0, 0.8616], ["Cl", "4i", 0.3637, 0, 0.5676]], "relaxed_in": "r²SCAN+rVV10", "starting_structure": "a calculated one from the Alexandria database"}, "ground_state": {"method": "r²SCAN+rVV10", "program": "our DFT code", "energy_above_hull_meV_per_atom": 58, "magnetic_order": "none"}, "notes_on_the_results": {"notes": ["Within 1.5 eV of the Fermi level the density of states, per eV and atom and averaged over about 0.1 eV, is highest (1.46) at −1.15 eV. It stays above half of that from −1.58 to −0.03 eV, which reaches beyond those 1.5 eV. Within 1.5 eV of the Fermi level it is lowest (0.000) at +1.15 eV.", "The remaining notes are on the crystal's structure and ground state.", "The crystal's relaxation moved far from the starting structure.", "By the formula's charges, there are holes on its Ag or its anions, which r²SCAN+rVV10 may spread too far. So the real crystal may have moments or a gap, as most other salts with such holes do in our calculations."]}, "run_times": {"this_property": ["Our DFT code, r²SCAN+rVV10 single point with density of states (14 atoms, 10×10×10 k-mesh, 18×18×18 k-mesh for the density of states): 2.9 min on 16 vCPUs (AMD EPYC)."]}}